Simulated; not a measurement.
{"formula": "Pd9Ag2Sb", "space_group": "P4/mmm", "property": "plasma frequency and Fermi velocity", "method": {"name": "r²SCAN", "program": "The DFT code and BoltzTraP2 26.3.1", "known_error": "In our tests on 28 metals, its plasma frequencies missed the measured ones by 13% in the median and were mostly too high, most of all in the magnets Fe and FeSn, at 1.7 and 2.6 times the measured."}, "notes": ["BoltzTraP2 interpolated the bands from 4692 irreducible k-points. The sums over the Fermi surface are at 300 K, without spin–orbit coupling. The plasma frequency is Drude's, unscreened. All electrons are taken to have one mean free path λ, which isn't calculated. Correlations that make electrons heavier are left out."], "structure": {"cell": {"a": 4.041, "c": 11.531}, "sites": [["Pd", "1a", 0, 0, 0], ["Pd", "2e", 0, 0.5, 0.5], ["Pd", "2g", 0, 0, 0.3336], ["Pd", "4i", 0, 0.5, 0.1657], ["Ag", "2h", 0.5, 0.5, 0.3352], ["Sb", "1c", 0.5, 0.5, 0]], "relaxed_in": "r²SCAN", "starting_structure": "a calculated one from the Alexandria database"}, "values": {"plasma_frequency_eV": 3.12, "rms_fermi_velocity_1e5_m_per_s": 3.04, "resistivity_times_mean_free_path_1e-16_ohm_m2": 19.1, "lowest_plasma_frequency_eV": 2.98, "highest_plasma_frequency_eV": 3.19, "resistivity_times_mean_free_path_along_best_axis_1e-16_ohm_m2": 18.3, "resistivity_times_mean_free_path_along_worst_axis_1e-16_ohm_m2": 19.4}, "ground_state": {"method": "r²SCAN", "program": "dft", "energy_above_hull_meV_per_atom": 29, "magnetic_order": "none"}, "notes_on_the_results": {"notes": ["The plasma frequency is 3.19 eV in the ab plane and 2.98 along c, with a root mean square of 3.12. On their own k-mesh, these sums have 0.63 states per eV and atom at the Fermi level.", "The resistivity times λ is 19.4 × 10⁻¹⁶ Ω m² in the ab plane and 18.3 along c, with a harmonic mean of 19.1."]}, "run_times": {"this_property": ["r²SCAN single point with band energies (12 atoms, 256 k-points, bands at 50 k-points): 52 s on 4 vCPUs (Intel Xeon).", "r²SCAN single point with band energies, 18 runs (12 atoms, 256 k-points): from 9 s (bands at 288 k-points) to 34 s (bands at 320 k-points) on 16 vCPUs, summing to 5.2 min.", "BoltzTraP2, band interpolation and Boltzmann transport, 5 runs (12 atoms, 9 bands): from 6 s (50 irreducible k-points) to 28 s (1,734 irreducible k-points) on 4 vCPUs, summing to 61 s.", "BoltzTraP2, band interpolation and Boltzmann transport (12 atoms, 9 bands, 4,692 irreducible k-points): 1.7 min on 32 vCPUs (Intel Xeon).", "Together these used 2.4 vCPU-hours."]}}